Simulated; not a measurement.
{"material": "Ti₂AlC on F-terminated diamond(110)", "family": "contacts to diamond", "design": {"semiconductor": "diamond", "face": "(110)", "contact": "Ti2AlC", "termination": "F"}, "name": "Ti₂AlC on F-terminated diamond(110)", "semiconductor": "diamond", "semiconductor_face": "(110)", "contact": "Ti2AlC", "contact_structure": "MAX phase", "contact_space_group": "P6_3/mmc", "spin": "none, so any magnetic order is left out", "terminating_element": "F", "segregated_element": null, "method": "Periodic cells of alternating semiconductor and contact, each with two interfaces and its own orientation of the contact, which takes the strain. The learned potential PET-MAD chose each cell's endings and arrangement. Our DFT code then relaxed all but the semiconductor's middle in r²SCAN (PAW, 480 eV). A barrier joins r²SCAN's Fermi level to the bulk's HSE06 band edges through the electrostatic potential in that middle, with spin–orbit coupling in the valence edge. It and the interface energy are means of the cell's two interfaces. The interface energy is against the bulk semiconductor and the strained contact, whose strain energy is the learned potential's, at the chemical potentials given, which are in the middle of any range that is left free, and against the pure element for any added atoms. That with no reservoir has each cell at the potentials that favour it least, of those that the two crystals allow. A relaxation has settled once its forces are under 0.12 eV/Å and the next step promises under 0.03 eV, or once they are under 0.35 eV/Å and two steps have gained under 0.03 eV.", "check_against_measurements": {"summary": "This method failed its comparison with measurements on such contacts. Against published hole barriers of 38 contacts on bare or terminated diamond, it was 0.62 eV off (root mean square), and 0.31 eV too high on average. The difference between two contacts or terminations was 0.66 eV off, which ties with the 0.67 eV of predicting none. Compounds and interface energies are unchecked. That comparison came before terminated faces were made to keep their order, and a rerun of most of those cases was no better. The calculated gap is 5.30 eV, against a measured 5.47 (as quoted by Baumann and Nemanich, Journal of Applied Physics 83, 2072, 1998). So these values are this method's, and aren't known to be a real contact's.", "properties": {}}, "notes": ["with one cell, the barrier is that of the arrangement found, and another search could give a different one", "the interface energy includes the added atoms' binding, against their own gas or crystal, so it can be negative", "every interface is clean and at 0 K; the search lets the outer 3 to 4 Å of each crystal mix, which for a reactive metal can take up most or all of the contact, as that may be only 11 Å thick", "the search is short and can miss the lowest arrangement, and the barriers have no image lowering or band bending", "the k-mesh is shifted to leave out the zone's centre, so states at a band's very edge aren't sampled; a negative barrier means that the Fermi level lies in the band, and its size is rough", "VASP supplied the band edges' small steps from the k-mesh to the true extrema, and the spin–orbit shift", "each face has one terminating atom for each of its outer atoms, and the search favoured arrangements that keep that layer on it under the contact"], "caution": "Some of these results are doubtful; see the notes after them.", "electron_barrier_eV": 3.27, "hole_barrier_eV": 2.03, "hse06_band_gap_eV": 5.3, "interface_energy_J_per_m2": -10.32, "interface_energy_with_no_reservoir_J_per_m2": -8.6, "values_are": "means over the cells", "cells_without_a_result": 0, "barrier_standard_error_eV": 0.23, "barrier_standard_error_is": "from the 0.23 eV by which such a contact's cells usually scatter", "chemical_potentials_against_the_elements_eV": {"C": 0.0, "Ti": -0.83, "Al": -1.66}, "cells": [{"contact_face": "(0001)", "contact_strains_percent": [-0.1, -4.8], "area_angstrom2": 53.8, "formula": "C165Al14F24Ti42", "electron_barrier_eV": 3.27, "hole_barrier_eV": 2.03, "interface_energy_J_per_m2": -10.32, "k_mesh": [6, 4, 1], "largest_force_eV_per_angstrom": 0.232, "relaxation_settled": false, "thickest_mixed_layer_angstrom": 0.0, "contact_atoms": 77, "contact_atoms_over_3.6_angstrom_from_the_semiconductors": 77, "structure_from_the_learned_potential": {"lattice_angstrom": [[-5.035, 0.0, 0.0], [-2.518, -10.682, 0.0], [-2.196, -2.81, 36.685]], "species": ["Ti", "Ti", "Ti", "Ti", "Ti", "Ti", "Ti", "C", "C", "C", "C", "C", "C", "C", "Ti", "Ti", "Ti", "Ti", "Ti", "Ti", "Ti", "F", "F", "F", "F", "F", "F", "F", "F", "F", "F", "F", "F", "C", "C", "C", "C", "C", "C", "C", "C", "C", "C", "C", "C", "C", "C", "C", "C", "C", "C", "C", "C", "C", "C", "C", "C", "C", "C", "C", "C", "C", "C", "C", "C", "C", "C", "C", "C", "C", "C", "C", "C", "C", "C", "C", "C", "C", "C", "C", "C", "C", "C", "C", "C", "C", "C", "C", "C", "C", "C", "C", "C", "C", "C", "C", "C", "C", "C", "C", "C", "C", "C", "C", "C", "C", "C", "C", "C", "C", "C", "C", "C", "C", "C", "C", "C", "C", "C", "C", "C", "C", "C", "C", "C", "C", "C", "C", "C", "C", "C", "C", "C", "C", "C", "C", "C", "C", "C", "C", "C", "C", "C", "C", "C", "C", "C", "C", "C", "C", "C", "C", "C", "C", "C", "C", "C", "C", "C", "C", "C", "C", "C", "C", "C", "C", "C", "C", "C", "C", "C", "C", "C", "C", "C", "C", "C", "F", "F", "F", "F", "F", "F", "F", "F", "F", "F", "F", "F", "Ti", "Ti", "Ti", "Ti", "Ti", "Ti", "Ti", "C", "C", "C", "C", "C", "C", "C", "Ti", "Ti", "Ti", "Ti", "Ti", "Ti", "Ti", "Al", "Al", "Al", "Al", "Al", "Al", "Al", "Ti", "Ti", "Ti", "Ti", "Ti", "Ti", "Ti", "C", "C", "C", "C", "C", "C", "C", "Ti", "Ti", "Ti", "Ti", "Ti", "Ti", "Ti", "Al", "Al", "Al", "Al", "Al", "Al", "Al"], "cartesian_positions_angstrom": [[-4.125, -9.515, -12.603], [-4.134, -0.363, -12.601], [-1.606, -1.894, -12.597], [-6.646, -7.986, -12.584], [-4.132, -6.464, -12.574], [-4.134, -3.42, -12.579], [-1.608, -4.941, -12.57], [-5.819, -9.521, -11.413], [-3.306, -1.891, -11.407], [-0.781, -0.36, -11.401], [-3.303, -7.994, -11.388], [-3.306, -4.944, -11.372], [-5.814, -6.466, -11.364], [-5.814, -3.41, -11.369], [-2.483, -0.372, -10.319], [-2.484, -3.411, -10.294], [-2.475, -9.514, -10.284], [-4.998, -8.02, -10.27], [-2.478, -6.473, -10.273], [-4.994, -1.871, -10.259], [-4.996, -4.937, -10.226], [-3.773, -9.296, -8.208], [-1.262, -2.183, -8.208], [-6.276, -9.299, -8.204], [-6.297, -5.736, -8.202], [-3.789, -5.744, -8.201], [-3.784, -2.179, -8.195], [-2.52, -0.333, -8.102], [-5.028, -7.451, -8.097], [-5.029, -3.901, -8.092], [-5.046, -0.337, -8.079], [-2.508, -3.896, -8.083], [-2.494, -7.449, -8.068], [-6.293, -8.858, -6.864], [-3.767, -8.861, -6.865], [-1.253, -5.307, -6.86], [-1.261, -1.745, -6.86], [-3.783, -1.742, -6.857], [-3.773, -5.299, -6.858], [-2.52, -0.923, -6.845], [-5.029, -8.043, -6.842], [-2.515, -8.039, -6.83], [-5.032, -4.484, -6.836], [-5.042, -0.922, -6.832], [-2.511, -4.487, -6.838], [-3.774, -9.812, -5.676], [-6.295, -9.807, -5.673], [-3.775, -2.693, -5.669], [-6.294, -6.252, -5.669], [-3.778, -6.249, -5.67], [-1.257, -2.692, -5.667], [-5.037, -10.667, -5.663], [-2.516, -3.552, -5.658], [-2.514, -10.67, -5.656], [-5.035, -3.552, -5.657], [-5.034, -7.11, -5.66], [-2.522, -7.108, -5.65], [-6.294, -8.9, -4.405], [-5.036, -8.008, -4.403], [-1.262, -1.779, -4.405], [-3.779, -1.781, -4.403], [-2.52, -0.886, -4.404], [-3.776, -5.341, -4.408], [-5.034, -4.452, -4.398], [-1.26, -5.342, -4.401], [-3.781, -8.901, -4.406], [-2.518, -4.452, -4.4], [-5.038, -0.889, -4.4], [-2.52, -8.013, -4.394], [0.0, 0.0, -3.147], [-1.259, -2.67, -3.147], [-2.518, -7.121, -3.147], [-3.777, -9.792, -3.147], [-2.518, 0.0, -3.147], [-3.777, -2.67, -3.147], [-5.036, -7.121, -3.147], [-6.294, -9.792, -3.147], [-5.036, -3.561, -3.147], [-6.294, -6.231, -3.147], [-2.518, -3.561, -3.147], [-3.777, -6.231, -3.147], [-6.294, -8.902, -1.888], [-5.036, -0.89, -1.888], [-1.259, -5.341, -1.888], [-2.518, -8.011, -1.888], [-3.777, -8.902, -1.888], [-2.518, -0.89, -1.888], [-3.777, -5.341, -1.888], [-5.036, -8.011, -1.888], [-3.777, -1.78, -1.888], [-5.036, -4.451, -1.888], [-1.259, -1.78, -1.888], [-2.518, -4.451, -1.888], [-5.036, -7.121, -0.629], [-6.294, -9.792, -0.629], [-5.036, -3.561, -0.629], [-6.294, -6.231, -0.629], [-2.518, -7.121, -0.629], [-3.777, -9.792, -0.629], [-2.518, -3.561, -0.629], [-3.777, -6.231, -0.629], [-2.518, 0.0, -0.629], [-3.777, -2.67, -0.629], [0.0, 0.0, -0.629], [-1.259, -2.67, -0.629], [-3.777, -5.341, 0.629], [-5.036, -8.011, 0.629], [-3.777, -1.78, 0.629], [-5.036, -4.451, 0.629], [-6.294, -5.341, 0.629], [-2.518, -8.011, 0.629], [-1.259, -1.78, 0.629], [-2.518, -4.451, 0.629], [-3.777, -8.902, 0.629], [-2.518, -0.89, 0.629], [-6.294, -8.902, 0.629], [-5.036, -0.89, 0.629], [-2.518, -3.561, 1.888], [-3.777, -6.231, 1.888], [-2.518, 0.0, 1.888], [-3.777, -2.67, 1.888], [-5.036, -3.561, 1.888], [-6.294, -6.231, 1.888], [0.0, 0.0, 1.888], [-1.259, -2.67, 1.888], [-2.518, -7.121, 1.888], [-3.777, -9.792, 1.888], [-5.036, -7.121, 1.888], [-6.294, -9.792, 1.888], [-1.259, -1.78, 3.147], [-2.518, -4.451, 3.147], [-3.777, -8.902, 3.147], [-2.518, -0.89, 3.147], [-3.777, -1.78, 3.147], [-5.036, -4.451, 3.147], [-6.294, -8.902, 3.147], [-5.036, -0.89, 3.147], [-1.259, -5.341, 3.147], [-2.518, -8.011, 3.147], [-3.777, -5.341, 3.147], [-5.036, -8.011, 3.147], [-6.296, -6.226, 4.4], [-3.777, -2.668, 4.398], [-6.294, -9.792, 4.398], [-3.778, -6.225, 4.4], [-5.037, -7.115, 4.404], [-1.261, -2.669, 4.4], [-2.519, -3.558, 4.406], [-3.776, -9.788, 4.4], [-7.554, -10.678, 4.404], [-5.037, -3.556, 4.408], [-2.519, -7.114, 4.405], [-5.034, -10.678, 4.405], [-3.778, -5.324, 5.655], [-1.257, -5.323, 5.658], [-3.779, -1.761, 5.656], [-1.262, -1.761, 5.652], [-6.294, -8.884, 5.656], [-3.777, -8.889, 5.655], [-5.035, -4.465, 5.676], [-5.038, -0.904, 5.675], [-2.519, -8.029, 5.672], [-5.034, -8.03, 5.671], [-2.518, -4.466, 5.678], [-2.52, -0.902, 5.674], [-3.776, -6.256, 6.833], [-3.774, -2.696, 6.834], [-3.778, -9.813, 6.839], [-6.301, -9.813, 6.846], [-6.294, -6.259, 6.837], [-1.257, -2.7, 6.827], [-5.032, -7.075, 6.854], [-2.519, -7.074, 6.86], [-5.032, -3.513, 6.863], [-2.517, -3.515, 6.868], [-5.039, -10.631, 6.861], [-2.524, -10.637, 6.867], [-3.775, -9.219, 8.079], [-1.264, -2.119, 8.082], [-3.776, -5.653, 8.07], [-3.779, -2.105, 8.078], [-6.288, -5.665, 8.091], [-6.294, -9.21, 8.095], [-5.037, -7.502, 8.201], [-2.507, -0.395, 8.201], [-5.045, -3.959, 8.21], [-2.514, -3.944, 8.215], [-5.034, -0.392, 8.217], [-2.514, -7.494, 8.217], [-1.28, -3.166, 10.224], [-1.281, -0.101, 10.255], [-6.313, -6.248, 10.263], [-3.796, -4.698, 10.268], [-3.8, -7.742, 10.277], [-3.791, -1.636, 10.287], [-6.31, -9.28, 10.311], [-0.458, -1.639, 11.36], [-5.494, -4.695, 11.356], [-2.967, -3.172, 11.366], [-2.969, -6.223, 11.377], [-2.973, -9.27, 11.39], [-2.968, -0.119, 11.4], [-5.489, -7.75, 11.404], [-4.664, -3.169, 12.566], [-2.141, -4.693, 12.569], [-2.138, -1.648, 12.575], [-4.661, -6.215, 12.579], [-4.666, -0.122, 12.592], [-4.656, -9.274, 12.595], [-2.147, -7.744, 12.597], [-1.316, -3.17, 14.866], [-3.834, -1.649, 14.868], [-1.318, -0.122, 14.872], [-6.353, -6.213, 14.87], [-3.834, -4.689, 14.866], [-6.354, -9.274, 14.874], [-3.837, -7.741, 14.874], [-4.664, -3.176, 17.169], [-2.146, -1.651, 17.169], [-4.664, -0.125, 17.168], [-4.664, -6.226, 17.168], [-2.146, -4.701, 17.168], [-4.664, -9.28, 17.168], [-2.146, -7.753, 17.167], [-5.493, -4.702, 18.338], [-2.976, -3.176, 18.338], [-0.458, -1.65, 18.338], [-5.492, -7.754, 18.337], [-2.975, -6.228, 18.337], [-2.975, -0.124, 18.337], [-2.974, -9.28, 18.336], [-1.286, -3.175, 19.512], [-3.804, -1.648, 19.512], [-1.286, -0.122, 19.511], [-6.321, -6.228, 19.511], [-3.804, -4.702, 19.512], [-6.321, -9.278, 19.511], [-3.803, -7.753, 19.511], [-4.63, -3.173, 21.805], [-2.112, -1.638, 21.805], [-4.632, -0.111, 21.809], [-4.632, -6.23, 21.812], [-2.113, -4.703, 21.807], [-4.633, -9.269, 21.813], [-2.116, -7.75, 21.814]]}, "structure_relaxed_in_r2scan": {"lattice_angstrom": [[-5.035, 0.0, 0.0], [-2.518, -10.682, 0.0], [-2.379, -2.926, 39.522]], "species": ["Ti", "Ti", "Ti", "Ti", "Ti", "Ti", "Ti", "C", "C", "C", "C", "C", "C", "C", "Ti", "Ti", "Ti", "Ti", "Ti", "Ti", "Ti", "F", "F", "F", "F", "F", "F", "F", "F", "F", "F", "F", "F", "C", "C", "C", "C", "C", "C", "C", "C", "C", "C", "C", "C", "C", "C", "C", "C", "C", "C", "C", "C", "C", "C", "C", "C", "C", "C", "C", "C", "C", "C", "C", "C", "C", "C", "C", "C", "C", "C", "C", "C", "C", "C", "C", "C", "C", "C", "C", "C", "C", "C", "C", "C", "C", "C", "C", "C", "C", "C", "C", "C", "C", "C", "C", "C", "C", "C", "C", "C", "C", "C", "C", "C", "C", "C", "C", "C", "C", "C", "C", "C", "C", "C", "C", "C", "C", "C", "C", "C", "C", "C", "C", "C", "C", "C", "C", "C", "C", "C", "C", "C", "C", "C", "C", "C", "C", "C", "C", "C", "C", "C", "C", "C", "C", "C", "C", "C", "C", "C", "C", "C", "C", "C", "C", "C", "C", "C", "C", "C", "C", "C", "C", "C", "C", "C", "C", "C", "C", "C", "C", "C", "C", "C", "C", "C", "F", "F", "F", "F", "F", "F", "F", "F", "F", "F", "F", "F", "Ti", "Ti", "Ti", "Ti", "Ti", "Ti", "Ti", "C", "C", "C", "C", "C", "C", "C", "Ti", "Ti", "Ti", "Ti", "Ti", "Ti", "Ti", "Al", "Al", "Al", "Al", "Al", "Al", "Al", "Ti", "Ti", "Ti", "Ti", "Ti", "Ti", "Ti", "C", "C", "C", "C", "C", "C", "C", "Ti", "Ti", "Ti", "Ti", "Ti", "Ti", "Ti", "Al", "Al", "Al", "Al", "Al", "Al", "Al"], "cartesian_positions_angstrom": [[-4.108, -9.387, -14.119], [-4.107, -0.23, -14.122], [-1.59, -1.758, -14.122], [-6.626, -7.862, -14.117], [-4.108, -6.337, -14.119], [-4.108, -3.284, -14.122], [-1.59, -4.811, -14.122], [-5.793, -9.386, -12.94], [-3.276, -1.756, -12.946], [-0.758, -0.23, -12.945], [-3.277, -7.86, -12.939], [-3.276, -4.809, -12.945], [-5.794, -6.335, -12.94], [-5.794, -3.283, -12.946], [-2.444, -0.231, -11.791], [-2.447, -3.282, -11.794], [-2.447, -9.386, -11.789], [-4.965, -7.86, -11.783], [-2.447, -6.333, -11.789], [-4.964, -1.757, -11.795], [-4.964, -4.807, -11.792], [-1.633, -7.864, -10.556], [-1.626, -1.764, -10.558], [-4.144, -9.391, -10.556], [-9.178, -6.325, -10.56], [-6.663, -4.8, -10.573], [-4.14, -0.236, -10.575], [-2.52, -0.193, -8.12], [-4.843, -7.455, -8.108], [-4.149, -3.279, -10.557], [-5.033, -0.183, -8.092], [-2.593, -3.683, -8.036], [-1.44, -5.899, -8.104], [-6.296, -8.838, -6.778], [-3.725, -8.862, -6.746], [-1.298, -5.262, -6.897], [-1.257, -1.732, -6.844], [-3.772, -1.698, -6.808], [-3.842, -5.194, -6.781], [-2.511, -1.002, -7.018], [-4.994, -8.093, -6.892], [-2.499, -8.166, -6.807], [-5.036, -4.497, -6.816], [-5.036, -0.992, -6.99], [-2.566, -4.399, -6.852], [-3.771, -9.868, -5.694], [-6.276, -9.853, -5.702], [-3.781, -2.626, -5.66], [-6.32, -6.223, -5.698], [-3.788, -6.25, -5.731], [-1.258, -2.627, -5.666], [-5.031, -10.717, -5.657], [-2.518, -3.502, -5.644], [-2.506, -10.706, -5.657], [-5.043, -3.492, -5.694], [-5.044, -7.105, -5.693], [-2.527, -7.089, -5.738], [-6.297, -8.912, -4.401], [-5.04, -8.017, -4.419], [-1.255, -1.779, -4.381], [-3.775, -1.779, -4.376], [-2.514, -0.904, -4.401], [-3.781, -5.327, -4.415], [-5.036, -4.441, -4.411], [-1.265, -5.331, -4.415], [-3.775, -8.912, -4.399], [-2.522, -4.438, -4.407], [-5.032, -0.897, -4.399], [-2.52, -8.019, -4.426], [0.0, 0.0, -3.147], [-1.259, -2.67, -3.147], [-2.518, -7.121, -3.147], [-3.777, -9.792, -3.147], [-2.518, 0.0, -3.147], [-3.777, -2.67, -3.147], [-5.036, -7.121, -3.147], [-6.294, -9.792, -3.147], [-5.036, -3.561, -3.147], [-6.294, -6.231, -3.147], [-2.518, -3.561, -3.147], [-3.777, -6.231, -3.147], [-6.294, -8.902, -1.888], [-5.036, -0.89, -1.888], [-1.259, -5.341, -1.888], [-2.518, -8.011, -1.888], [-3.777, -8.902, -1.888], [-2.518, -0.89, -1.888], [-3.777, -5.341, -1.888], [-5.036, -8.011, -1.888], [-3.777, -1.78, -1.888], [-5.036, -4.451, -1.888], [-1.259, -1.78, -1.888], [-2.518, -4.451, -1.888], [-5.036, -7.121, -0.629], [-6.294, -9.792, -0.629], [-5.036, -3.561, -0.629], [-6.294, -6.231, -0.629], [-2.518, -7.121, -0.629], [-3.777, -9.792, -0.629], [-2.518, -3.561, -0.629], [-3.777, -6.231, -0.629], [-2.518, 0.0, -0.629], [-3.777, -2.67, -0.629], [0.0, 0.0, -0.629], [-1.259, -2.67, -0.629], [-3.777, -5.341, 0.629], [-5.036, -8.011, 0.629], [-3.777, -1.78, 0.629], [-5.036, -4.451, 0.629], [-6.294, -5.341, 0.629], [-2.518, -8.011, 0.629], [-1.259, -1.78, 0.629], [-2.518, -4.451, 0.629], [-3.777, -8.902, 0.629], [-2.518, -0.89, 0.629], [-6.294, -8.902, 0.629], [-5.036, -0.89, 0.629], [-2.518, -3.561, 1.888], [-3.777, -6.231, 1.888], [-2.518, 0.0, 1.888], [-3.777, -2.67, 1.888], [-5.036, -3.561, 1.888], [-6.294, -6.231, 1.888], [0.0, 0.0, 1.888], [-1.259, -2.67, 1.888], [-2.518, -7.121, 1.888], [-3.777, -9.792, 1.888], [-5.036, -7.121, 1.888], [-6.294, -9.792, 1.888], [-1.259, -1.78, 3.147], [-2.518, -4.451, 3.147], [-3.777, -8.902, 3.147], [-2.518, -0.89, 3.147], [-3.777, -1.78, 3.147], [-5.036, -4.451, 3.147], [-6.294, -8.902, 3.147], [-5.036, -0.89, 3.147], [-1.259, -5.341, 3.147], [-2.518, -8.011, 3.147], [-3.777, -5.341, 3.147], [-5.036, -8.011, 3.147], [-6.296, -6.244, 4.411], [-3.778, -2.662, 4.42], [-6.293, -9.793, 4.409], [-3.776, -6.245, 4.415], [-5.036, -7.128, 4.391], [-1.257, -2.665, 4.427], [-2.517, -3.56, 4.408], [-3.776, -9.787, 4.405], [-7.557, -10.671, 4.394], [-5.035, -3.562, 4.41], [-2.517, -7.13, 4.389], [-5.03, -10.672, 4.394], [-3.779, -5.362, 5.667], [-1.26, -5.361, 5.672], [-3.776, -1.729, 5.673], [-1.255, -1.714, 5.726], [-6.293, -8.899, 5.668], [-3.775, -8.887, 5.666], [-5.032, -4.5, 5.718], [-5.03, -0.844, 5.684], [-2.518, -8.012, 5.688], [-5.032, -8.012, 5.688], [-2.526, -4.502, 5.715], [-2.518, -0.845, 5.687], [-3.776, -6.335, 6.998], [-3.778, -2.679, 6.873], [-3.776, -9.849, 6.966], [-6.293, -9.88, 7.014], [-6.293, -6.341, 6.997], [-1.26, -2.782, 6.808], [-5.032, -7.064, 6.828], [-2.52, -7.059, 6.821], [-5.057, -3.462, 6.769], [-2.498, -3.461, 6.765], [-5.034, -10.597, 6.838], [-2.518, -10.595, 6.832], [-3.783, -9.052, 8.092], [-2.279, -4.672, 10.378], [-3.768, -5.526, 8.099], [-3.783, -1.952, 8.065], [-6.294, -5.533, 8.097], [-6.279, -9.072, 8.121], [-4.797, -9.262, 10.396], [-2.26, -1.625, 10.365], [-4.799, -6.229, 10.388], [-4.797, -3.173, 10.366], [-4.792, -0.105, 10.359], [-2.279, -7.725, 10.367], [-1.454, -3.159, 11.593], [-1.452, -0.108, 11.596], [-6.494, -6.211, 11.599], [-3.974, -4.687, 11.596], [-3.973, -7.738, 11.604], [-3.97, -1.635, 11.585], [-6.494, -9.263, 11.596], [-0.621, -1.634, 12.742], [-5.661, -4.684, 12.748], [-3.142, -3.158, 12.742], [-3.144, -6.21, 12.752], [-3.143, -9.264, 12.751], [-3.142, -0.108, 12.743], [-5.662, -7.737, 12.751], [-4.827, -3.156, 13.92], [-2.311, -4.681, 13.923], [-2.309, -1.632, 13.918], [-4.83, -6.209, 13.926], [-4.826, -0.108, 13.92], [-4.83, -9.264, 13.924], [-2.311, -7.736, 13.926], [-1.525, -3.153, 16.19], [-4.042, -1.629, 16.19], [-1.525, -0.105, 16.19], [-6.563, -6.205, 16.192], [-4.044, -4.679, 16.191], [-6.562, -9.26, 16.192], [-4.046, -7.733, 16.192], [-4.824, -3.158, 18.489], [-2.306, -1.632, 18.489], [-4.824, -0.106, 18.489], [-4.824, -6.21, 18.489], [-2.306, -4.684, 18.489], [-4.824, -9.262, 18.489], [-2.306, -7.736, 18.489], [-5.654, -4.682, 19.654], [-3.136, -3.157, 19.654], [-0.618, -1.631, 19.654], [-5.654, -7.735, 19.654], [-3.136, -6.209, 19.654], [-3.136, -0.105, 19.654], [-3.136, -9.261, 19.654], [-1.448, -3.155, 20.82], [-3.966, -1.629, 20.82], [-1.448, -0.103, 20.819], [-6.484, -6.207, 20.82], [-3.966, -4.681, 20.82], [-6.484, -9.259, 20.819], [-3.966, -7.734, 20.82], [-4.748, -3.158, 23.123], [-2.231, -1.632, 23.124], [-4.749, -0.107, 23.124], [-4.747, -6.212, 23.122], [-2.23, -4.684, 23.122], [-4.749, -9.265, 23.124], [-2.23, -7.738, 23.123]]}}], "notes_on_the_results": {"notes": ["the relaxation of cell 1 stopped before it had settled, so those values aren't a fully relaxed interface's", "the search could add or remove atoms at the chemical potentials given, as if from a reservoir, and the interface energy includes what that gained; had the two crystals been their only source, with pure elements left over, the same cells would give −8.60 J/m², or less if those elements reacted in turn"]}, "run_times": ["structure search with the learned potential PET-MAD, 2 runs (195 to 245 atoms): 937 to 2,353 s each on 16 vCPUs (AMD EPYC, Intel Xeon).", "r²SCAN relaxation in our DFT code (245 atoms): 1,425 s on 16 vCPUs (AMD EPYC).", "r²SCAN single point in our DFT code (245 atoms): 959 s on 16 vCPUs (AMD EPYC)."]}